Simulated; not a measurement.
{"formula": "NiPSe3", "space_group": "C2/m", "property": "dielectric response", "method": {"name": "r²SCAN+rVV10 finite displacements for the vibrations and the Born charges, by forces and Berry phases, and PBEsol+U (U = 6.2 eV on Ni) perturbation theory for the electronic permittivity, at 0 K, in its magnetic order", "program": "dft", "known_error": "In our tests on magnetic insulators, nearly all with a U, PBEsol's electronic permittivity on its own structures was typically 17% above the measured one (17 crystals, whose mean errors ran from 5 to 40%), and in CrN, where it stood in as it does here, both permittivities were about 35% above those of one measured film, but no tested crystal was made of layers or chains."}, "notes": ["The indices and the reflectance, at normal incidence, hold well below the gap and above the vibrations, and the polarisability is by Clausius and Mossotti's relation. A single permittivity is a mean over directions, and the single index and the reflectance follow from the mean electronic permittivity. The principal indices are listed lowest first, and the birefringence is their spread.", "Tensors have x along a and y in the plane of a and b, and a Born tensor is that of the atom at its site's listed position, with a row for each direction of the field. An element's sites are numbered in the structure's order.", "The listed frequencies are harmonic, at Γ and transverse, with each degenerate set given once. Stability away from Γ wasn't calculated.", "The remaining notes are on the crystal's structure and ground state.", "Without a U, the gap in r²SCAN+rVV10 of a compound with moments on an open d shell can be several times too narrow.", "r²SCAN+rVV10 can choose the wrong magnetic order, or give one to a crystal that really has none."], "caution": "Some of these results are doubtful; see the notes after them.", "values": {"static_permittivity": 11.8, "electronic_permittivity": 10.6, "ionic_permittivity": 1.13, "refractive_index": 3.26, "principal_refractive_indices": [2.437, 3.575, 3.631], "birefringence": 1.193, "reflectance_below_the_gap": 0.282, "electronic_polarisability_Å3_per_formula_unit": 19.6, "static_permittivity_tensor": [[14.8, 0, -0.04], [0, 14.4, 0], [-0.04, 0, 6.08]], "electronic_permittivity_tensor": [[13.2, 0, -0.05], [0, 12.8, 0], [-0.05, 0, 5.94]], "born_charges_e": [{"site": "Ni", "mean": 1.08, "tensor": [[1.3, 0, 0], [0, 1.34, 0], [0, 0, 0.59]]}, {"site": "P", "mean": 1.68, "tensor": [[2.34, 0, -0.02], [0, 2.33, 0], [-0.05, 0, 0.36]]}, {"site": "Se1", "mean": -0.95, "tensor": [[-1.25, 0, -0.22], [0, -1.22, 0], [-0.03, 0, -0.37]]}, {"site": "Se2", "mean": -0.9, "tensor": [[-1.2, 0.06, 0.12], [0.05, -1.23, -0.23], [0.04, -0.07, -0.29]]}], "infrared_active_frequencies_cm-1": [116, 117, 129, 137, 142, 144, 179, 180, 188, 293, 436, 438], "permittivity_that_each_adds": [0.08, 0.1, 0.0, 0.0, 0.01, 0.01, 0.29, 0.27, 0.04, 0.01, 0.16, 0.15], "other_optical_frequencies_cm-1": [85, 89, 91, 132, 133, 152, 168, 169, 170, 174, 179, 218, 436, 437, 497], "highest_polar_longitudinal_frequency_cm-1": 446}, "structure": {"cell": {"a": 6.132, "b": 10.626, "c": 6.886, "beta": 106.75}, "sites": [["Ni", "4g", 0, 0.167, 0], ["P", "4i", 0.4456, 0, 0.8339], ["Se", "4i", 0.2284, 0, 0.2412], ["Se", "8j", 0.2465, 0.175, 0.7594]], "relaxed_in": "r²SCAN+rVV10", "starting_structure": "a calculated one from the Materials Project"}, "ground_state": {"method": "r²SCAN+rVV10", "program": "dft", "energy_above_hull_meV_per_atom": 0, "magnetic_order": "antiferromagnetic"}, "notes_on_the_results": {"notes": ["Perturbation theory here doesn't take r²SCAN with spin, so the electronic permittivity is PBEsol+U's, on the same structure. HSE06 gave no electronic permittivity. The response to a field didn't converge with the k-points of our usual mesh, and no finer one was run. So PBEsol stood in for HSE06, with a U of 6.2 eV on Ni. In our tests PBEsol+U's value was 8 to 34% above HSE06's in seven magnets, and 81% in one with a narrow gap, so it doesn't compare well with another crystal's in HSE06.", "Light that passes straight through the layers has indices of 3.575 and 3.631, which differ by 0.056.", "For a field straight across the layers the static permittivity is 6.08. Of the 1.13 that the ions add to the mean permittivity, 0.29 comes from the vibration at 179 cm⁻¹ (kinetic energy 61% Ni and 39% Se), 0.27 from that at 180 cm⁻¹ (64% Ni and 36% Se) and 0.16 from that at 436 cm⁻¹ (80% P and 20% Se). The lowest vibration that adds 0.1 or more is at 117 cm⁻¹ (99% Se), and adds 0.10. The polar vibrations' mean frequency, weighted by what each adds and taken over inverse squares, is 179 cm⁻¹.", "The lowest optical vibration's kinetic energy is 73% Se and 26% Ni, and the highest one's 98% P.", "With so narrow a gap the electronic permittivity can be far off.", "The structure's symmetry forbids piezoelectricity.", "For comparison, the crystal was relaxed again and calculated wholly in PBEsol, with a U of 6.2 eV on Ni, without dispersion forces. Its volume there is 1.5% larger. That gives a mean electronic permittivity of 10.34 and a static one of 11.9, with the lowest vibration at 70 cm⁻¹. That relaxation, and any run in PBEsol with phonons or Berry phases, count in this record's times, but not in its values."]}, "run_times": {"this_property": ["r²SCAN+rVV10 finite-difference Γ-point phonons with their ground state (20 atoms, 60 k-points, spin-polarised): 40 min on 16 vCPUs (AMD EPYC).", "r²SCAN+rVV10 single point with Berry-phase polarisation, 18 runs (20 atoms, 144 k-points, spin-polarised): 4.9 to 16 min each on 16 vCPUs, summing to 2.7 h.", "HSE06 single point (20 atoms, 18 k-points, spin-polarised): 52 s on 16 vCPUs (AMD EPYC).", "HSE06 DFPT permittivity and Born charges with their ground state (20 atoms, 18 k-points, spin-polarised): 81 min on 32 vCPUs (AMD EPYC).", "PBEsol+U single point (20 atoms, 24 k-points, spin-polarised): 22 s on 4 vCPUs (AMD EPYC).", "PBEsol+U single point (20 atoms, 90 k-points, spin-polarised): 16 s on 16 vCPUs (AMD EPYC).", "PBEsol+U single point with band energies, 6 runs (20 atoms, 90 k-points, spin-polarised): from 17 s (bands at 11 k-points) to 40 s (bands at 65 k-points) on 16 vCPUs (AMD EPYC), summing to 3.3 min.", "PBEsol+U DFPT permittivity and Born charges with their ground state (20 atoms, 18 k-points, spin-polarised): 5.0 min on 16 vCPUs (AMD EPYC).", "PBEsol+U DFPT permittivity and Born charges with their ground state (20 atoms, 60 k-points, 576-point k-mesh for the field's response in a reduced basis, spin-polarised): 15 min on 32 vCPUs (Intel Xeon).", "PBEsol+U relaxation, 2 runs (20 atoms, spin-polarised): 20 s (90 k-points, 2 steps) and 25 s (24 k-points, 8 steps) on 16 vCPUs (AMD EPYC).", "PBEsol+U DFPT Γ-point phonons, permittivity and Born charges with their ground state (20 atoms, 60 k-points, spin-polarised): 72 min on 32 vCPUs (AMD EPYC).", "Together these used 147 vCPU-hours."]}}